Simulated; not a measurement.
{"formula": "Pd8AgAl2", "space_group": "Immm", "property": "plasma frequency and Fermi velocity", "method": {"name": "r²SCAN", "program": "The DFT code and BoltzTraP2 26.3.1", "known_error": "In our tests on 28 metals, its plasma frequencies missed the measured ones by 13% in the median and were mostly too high, most of all in the magnets Fe and FeSn, at 1.7 and 2.6 times the measured."}, "notes": ["BoltzTraP2 interpolated the bands from 1513 irreducible k-points. The sums over the Fermi surface are at 300 K, without spin–orbit coupling. The plasma frequency is Drude's, unscreened. All electrons are taken to have one mean free path λ, which isn't calculated. Correlations that make electrons heavier are left out."], "structure": {"cell": {"a": 4.044, "b": 6.896, "c": 11.985}, "sites": [["Pd", "4g", 0, 0.3071, 0], ["Pd", "4i", 0, 0, 0.152], ["Pd", "8l", 0, 0.2164, 0.3394], ["Ag", "2b", 0, 0.5, 0.5], ["Al", "4j", 0.5, 0, 0.3043]], "relaxed_in": "r²SCAN", "starting_structure": "a calculated one from the Alexandria database"}, "values": {"plasma_frequency_eV": 4.2, "rms_fermi_velocity_1e5_m_per_s": 5.12, "resistivity_times_mean_free_path_1e-16_ohm_m2": 15.8, "lowest_plasma_frequency_eV": 4.14, "highest_plasma_frequency_eV": 4.25, "resistivity_times_mean_free_path_along_best_axis_1e-16_ohm_m2": 14.9, "resistivity_times_mean_free_path_along_worst_axis_1e-16_ohm_m2": 16.8}, "ground_state": {"method": "r²SCAN", "program": "dft", "energy_above_hull_meV_per_atom": 47, "magnetic_order": "none"}, "notes_on_the_results": {"notes": ["The plasma frequency is 4.25 eV along c, 4.21 along b and 4.14 along a, with a root mean square of 4.20. On their own k-mesh, these sums have 0.39 states per eV and atom at the Fermi level.", "The resistivity times λ is 14.9 × 10⁻¹⁶ Ω m² along c, 15.9 along b and 16.8 along a, with a harmonic mean of 15.8."]}, "run_times": {"this_property": ["r²SCAN single point with band energies, 8 runs (11 atoms, 300 k-points): from 10 s (bands at 93 k-points) to 54 s (bands at 757 k-points) on 16 vCPUs, summing to 3.0 min.", "BoltzTraP2, band interpolation and Boltzmann transport, 4 runs (11 atoms, 6 bands): from 9 s (221 irreducible k-points) to 15 s (1,513 irreducible k-points) on 4 vCPUs, summing to 44 s.", "Together these used 51 vCPU-minutes."]}}